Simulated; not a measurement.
{"formula": "Ti3O3N2", "space_group": "Cm", "property": "point defect", "of": {"defect": "C on N's site", "site": ["N", "2a", 0.5591, 0, 0.3649]}, "method": {"name": "HSE06 supercell at one k-point, with the atoms held where r²SCAN left them after a search in PBEsol, and corrected for its size", "program": "VASP 6.6.1, with our DFT code for the band gap and the permittivities, and pydefect 0.10.1 for the correction"}, "notes": ["In such a compound of Ti, HSE06's gap may be too wide as well as too narrow, and the levels' depths err with it.", "The remaining notes are on the crystal's structure and ground state.", "The gap in r²SCAN is typically 20 to 30% too narrow, by our tests."], "caution": "Some of these results are doubtful; see the notes after them.", "structure": {"cell": {"a": 9.812, "b": 3.777, "c": 9.899, "beta": 90.57}, "sites": [["Ti", "2a", 0, 0, 0], ["Ti", "2a", 0.0079, 0, 0.3932], ["Ti", "2a", 0.0652, 0, 0.6951], ["Ti", "2a", 0.675, 0, 0.1936], ["Ti", "2a", 0.7204, 0, 0.4966], ["Ti", "2a", 0.73, 0, 0.8882], ["O", "2a", 0.1121, 0, 0.1842], ["O", "2a", 0.5503, 0, 0.0184], ["O", "2a", 0.6155, 0, 0.6898], ["O", "2a", 0.8186, 0, 0.3256], ["O", "2a", 0.909, 0, 0.8215], ["O", "2a", 0.9099, 0, 0.559], ["N", "2a", 0.1694, 0, 0.8663], ["N", "2a", 0.1708, 0, 0.5209], ["N", "2a", 0.5591, 0, 0.3649], ["N", "2a", 0.8192, 0, 0.0599]], "relaxed_in": "r²SCAN", "starting_structure": "a calculated one from the Alexandria database"}, "values": {"host_band_gap_eV": 2.98, "stable_charges": [3, -1], "further_charges_may_be_stable": true, "transition_levels": [{"charges": "+3/-1", "above_valence_band_eV": 1.84, "below_conduction_band_eV": 1.14}]}, "ground_state": {"method": "r²SCAN", "program": "our DFT code", "energy_above_hull_meV_per_atom": 36, "magnetic_order": "none"}, "notes_on_the_results": {"notes": ["Charges from +3 to −1 were calculated, in a supercell of 80 atoms whose images lie 9.8 Å apart. There, at one mean-value k-point, away from Γ, VASP relaxed 17 defect structures with PBEsol, and then, with r²SCAN, the best at each charge that the defect held. A relaxation stops, often at its first step in the second functional, once it is predicted to gain under 4 meV more in the first or 8 meV in the second, and that gain is counted. One that runs out of steps may have up to 50 meV left. The size correction (after Kumagai and Oba) uses a static permittivity of 26 to 57 by axis. Of three sites it is on the one that is lowest at a charge of −1, by 0.07 and 0.40 eV in PBEsol. Its other charges were started only there, and on another site its levels may differ. Of the four sites that N has, only three were calculated.", "VASP then ran HSE06 on five of the defect's structures and on the perfect cell, with the atoms held. Those are the states that were stable in r²SCAN or might become so, and the hybrid hasn't tested any other charge. The valence-band top is the perfect cell's highest level, moved by r²SCAN's step from its k-point to the true top, and the gap of 3.0 eV is HSE06's by our DFT code.", "As the Fermi level rises through the gap, the defect's charge goes from +3 to −1. (+3/−1) lies 1.84 eV above the valence-band top and 1.14 eV below the conduction-band bottom. It takes more than one electron at once (negative U), and there the charge +2 lies 0.41 eV higher, +1 lies 0.80 eV higher and 0 lies 0.84 eV higher.", "Counting from the valence-band top, the study from r²SCAN's energies, in the same gap, has (+3/−1) at 1.66 eV.", "At a charge of −1, it has 4 Ti at 1.99 to 2.04 Å, where N had 4 Ti at 1.97 to 2.05 Å. At a charge of +3, it has 1 N at 1.30 Å and 2 Ti at 2.00 to 2.09 Å, where N had 4 Ti at 1.97 to 2.05 Å (of which 2 Ti are now 2.51 to 2.54 Å away), and lies 0.7 Å off the site, and one N atom has moved 0.7 Å towards the defect's site.", "No charge more positive than +3 was calculated, though it may reach one, so a level may be missing. Only the nearest neighbours are listed, so longer bonds may be left out.", "The remaining notes are on the crystal's structure and ground state.", "Another structure of this formula, one from the Materials Project in space group Cm too but with its atoms arranged differently, lies 26 meV per atom below the crystal."], "on_the_method": {"known_error": "Only two deep acceptors' levels were checked, which were 0.06 and 0.13 eV deeper than measured."}}, "run_times": {"this_property": ["Our DFT code, r²SCAN single point (16 atoms, 48 k-points): 12 s on 4 vCPUs (AMD EPYC).", "Our DFT code, HSE06 single point with band energies (16 atoms, 60 k-points, bands at 4 k-points): 2.1 min on 16 vCPUs (AMD EPYC).", "Our DFT code, r²SCAN single point with band energies (16 atoms, 108 k-points, bands at 4 k-points): 21 s on 4 vCPUs (AMD EPYC).", "Our DFT code, r²SCAN DFPT Γ-point phonons, permittivity and Born charges with their ground state (16 atoms, 80 k-points, further k-points of its own for the field's response): 61 s on 16 vCPUs (AMD EPYC).", "pydefect, finite-size charge corrections, 22 runs: 2 to 3 s each on 4 vCPUs, summing to 45 s.", "Its runs, timed or not, include those on the perfect crystal, and the semilocal search for the defect's structures."]}}